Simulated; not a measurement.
{"material": "amorphous Al₆₃Mg₂₁Zr₁₆ oxide", "nominal_atomic_percent": {"Al": 25.45, "Mg": 8.48, "O": 59.6, "Zr": 6.46}, "how_its_cells_were_made": "The learned potential PET-MAD-S 1.6 cooled 6 melts of about 102 atoms (starting temperature 3000 to 3700 K) at 67 to 81 K/ps, with its pressure corrected to DFT's, to 45% of their starting temperature, and then to 300 K in a few ps. VASP, in r²SCAN+rVV10 without spin, then relaxed each glass's atoms and volume at 0 K. Springs kept the hot anions from pairing. So fast a quench leaves more disorder than a real glass has, and the composition may really crystallise or unmix.", "cell": "Number 1 of 6. One cell's values scatter about the glass's.", "atoms_in_the_cell": {"Al": 26, "Mg": 9, "O": 60, "Zr": 6}, "structure": {"method": "A learned potential's quench, last relaxed in r²SCAN+rVV10 by our DFT code.", "cubic_cell_side_angstrom": 10.292, "positions_angstrom": {"Al": [[8.33, 5.13, 5.38], [10.1, 4.71, 0.63], [9.38, 0.6, 5.39], [1.85, 5.14, 6.01], [0.33, 6.15, 3.29], [1.86, 10.28, 6.07], [8.84, 6.54, 8.59], [5.12, 3.51, 8.11], [6.07, 7.15, 4.34], [7.15, 1.19, 8.11], [9.35, 9.6, 8.0], [6.88, 8.4, 6.81], [1.14, 2.97, 4.44], [9.69, 7.69, 5.73], [0.89, 2.21, 1.89], [1.58, 7.88, 7.77], [7.67, 5.37, 2.5], [0.65, 7.45, 0.37], [4.19, 9.58, 3.82], [4.2, 6.53, 7.61], [2.1, 2.74, 7.47], [8.39, 2.61, 3.41], [3.73, 2.64, 0.06], [5.22, 5.06, 0.25], [3.89, 10.09, 0.66], [5.61, 4.3, 4.78]], "Mg": [[2.77, 7.62, 5.14], [6.23, 0.86, 4.45], [6.29, 0.61, 1.38], [2.53, 5.13, 9.41], [8.31, 8.53, 3.35], [4.04, 3.25, 2.74], [3.75, 6.48, 2.59], [4.2, 2.16, 5.78], [8.84, 0.44, 0.93]], "O": [[5.43, 1.67, 7.74], [1.62, 8.9, 0.45], [10.16, 7.74, 2.02], [7.79, 2.91, 8.25], [0.09, 7.41, 8.96], [2.04, 1.98, 0.43], [4.7, 5.05, 3.48], [1.02, 4.87, 4.42], [7.56, 7.25, 9.52], [3.7, 4.24, 0.87], [2.87, 1.16, 6.96], [4.49, 1.45, 1.08], [7.6, 4.19, 3.83], [2.37, 3.33, 5.78], [4.46, 7.79, 4.05], [8.66, 8.14, 7.18], [3.34, 3.21, 8.67], [6.88, 4.82, 1.05], [5.64, 3.31, 9.84], [8.69, 0.65, 7.05], [9.08, 4.91, 9.49], [0.64, 2.08, 8.26], [0.71, 1.27, 5.36], [0.76, 9.58, 7.49], [5.64, 10.1, 3.02], [3.28, 9.49, 2.19], [7.77, 9.33, 1.64], [6.59, 9.81, 7.77], [1.9, 7.09, 3.31], [7.03, 6.98, 2.8], [0.35, 0.5, 1.81], [3.36, 6.01, 6.14], [2.89, 8.83, 6.8], [10.09, 2.73, 3.26], [9.42, 5.29, 2.15], [8.77, 5.62, 7.08], [7.38, 1.13, 9.92], [1.26, 4.53, 7.65], [4.89, 5.32, 8.72], [5.15, 3.83, 6.41], [1.2, 5.74, 0.5], [5.29, 2.59, 4.17], [3.24, 0.02, 9.29], [5.29, 7.83, 7.24], [8.09, 1.24, 4.44], [9.22, 6.52, 4.49], [9.94, 2.97, 0.65], [9.74, 9.2, 4.74], [4.91, 6.67, 0.97], [4.71, 0.12, 5.47], [7.06, 8.44, 5.06], [6.6, 5.78, 5.34], [9.65, 10.08, 9.61], [2.35, 9.58, 4.45], [5.4, 9.38, 0.16], [2.23, 2.58, 3.05], [0.97, 7.07, 6.25], [2.78, 6.92, 8.63], [7.68, 2.08, 1.88], [9.23, 3.58, 5.75]], "Zr": [[6.54, 7.93, 0.76], [9.58, 3.66, 7.67], [4.49, 9.99, 7.56], [1.32, 9.16, 2.62], [1.24, 0.52, 9.59], [7.66, 3.12, 0.05]]}}, "density": {"method": "The volume that VASP's r²SCAN+rVV10 gave after the learned potential's quench.", "known_error": "It was 4% from the measured density (root mean square) in 45 oxide glasses and dense films.", "g_per_cm3": 3.7}, "thermal_conductivity": {"method": "Calculated by the harmonic theory of Allen and Feldman, in r²SCAN+rVV10 without spin, by our plane-wave PAW DFT code. That relaxed the cell's atoms again at its volume, to 0.003 eV/Å, and found its force constants by perturbation theory, at 500 eV and Γ. They were interpolated to 4×4×4 wavevectors, with the long-ranged forces of the Born charges. A mode's diffusivity sums its couplings to the others by the heat flux, and we gave that sum's delta function a Gaussian's standard deviation of 1.4 meV, which is four spacings of the lower half of the modes. The modes have Bose–Einstein statistics, and the structure is frozen at every temperature. Anharmonicity, the long free paths of sound waves, any electrons' heat and a film's interfaces are left out.", "known_error": "It usually reads low, and it failed its check on films. For about 55 bulk oxide glasses at room temperature, it gave a median 0.8 of the measured value, and 0.65 to 1.1 for eight in ten. About a quarter of those were measured as diffusivities, which we multiplied by our own heat capacities. For 19 oxide and nitride films the median was 0.8 too, but that range was 0.5 to 1.6, and it predicted the changes between one laboratory's films no better than assuming none. In–Zn and In–Ga–Zn oxides read 0.45 to 0.75, and no oxide of Hf or Zr could be checked. Other temperatures are nearly unchecked, and the cold values can be much lower still, as Si₃N₄'s was at 100 K.", "cautions": ["Some of these results are doubtful; see the notes after them."], "at_300_k_w_per_m_k": 1.38, "along_x_y_and_z_at_300_k_w_per_m_k": [1.38, 1.4, 1.35], "by_temperature_w_per_m_k": {"100 K": 0.542, "150 K": 0.848, "200 K": 1.08, "250 K": 1.25, "300 K": 1.38, "400 K": 1.53, "500 K": 1.62, "600 K": 1.68}, "notes_on_the_results": {"cautions": ["In this cell, some interpolated modes away from Γ are imaginary, and are left out."]}}, "dielectric_response": {"method": "Perturbation theory in r²SCAN+rVV10 by our DFT code, on a shifted 2×2×2 mesh, with the ions' part from the harmonic modes at Γ. One soft mode can dominate that part in a cell.", "known_error": "These weren't themselves checked against measurements. In 356 oxide cells both constants were a median 2% above those of a method in VASP, whose static constant erred by about 25% against measured oxides. That one was 1.6 to 1.8 times too high for five of nine films with much La or Zr, and only 0.4 to 0.6 of the four highest measured constants, those of Nb₂O₅, SrTa₂O₆, LaLuO₃ and a bismuth borate.", "electronic_dielectric_constant": 3.22, "static_dielectric_constant": 13.6, "mean_born_charges_e": {"Al": 2.82, "Mg": 2.06, "O": -1.99, "Zr": 4.58}}, "run_times": ["r²SCAN+rVV10 relaxation, perturbation theory with a field and Allen–Feldman sums in our DFT code (101 atoms): 388 s on 16 vCPUs (AMD EPYC)."]}